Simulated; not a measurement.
{"formula": "Ag3TaTe4", "space_group": "P-43m", "property": "orbital make-up of the electronic states", "method": {"name": "r²SCAN+rVV10, with Löwdin's projections of the states", "program": "our DFT code", "known_error": "In our tests on 61 crystals, our DFT code and VASP agreed within 0.05 eV on a centre and 1 point on a share nine times in ten, but another choice of orbitals often changes a share by 10 to 60% of itself, and typically moves a centre by 0.1 eV, or by 0.3 for an early metal's d and 0.7 for a metal's p."}, "notes": ["Our DFT code projects the states on free atoms' orbitals, made orthogonal by Löwdin's method, and our own script averages over energy, so counts and shares are approximate.", "A shell's centre is the mean energy of the middle 80% of its filled states, over all its element's atoms, and its marks are the means around their 10% and 90% points. Its count includes its share of the bonds, so a formally empty shell has one too.", "Energies are from the valence-band top, and states are counted down to −12 eV, or −17 for Ta 5d, Te 5s and Te 5p. A shell may have gaps between its marks, so its centre is a mean and needn't be a level. Weight in a distant band can pull a mark far out, and the centre too.", "The shares of the highest filled and the lowest empty state are means over any states that are degenerate with them. Those within 0.3 eV can differ, since a flatter band nearby can outweigh that state.", "The rest of the states lies in shells that aren't named, such as most elements' outer s, or in no orbital, as between the atoms. Most metals' empty p shells aren't projected on, so their neighbours' counts and shares take in part of that weight.", "These states are calculated without spin–orbit coupling, which would split Ta 5d and Te 5p.", "The remaining notes are on the crystal's structure and ground state.", "r²SCAN+rVV10 puts Cu's and Ag's filled d levels too high, so such a compound's gap is typically 0.6 to 1.1 eV too narrow, and can close.", "With spin–orbit coupling a gap in r²SCAN+rVV10 is usually too narrow, so it needn't be nearer the real one than the gap without."], "structure": {"cell": {"a": 6.353}, "sites": [["Ag", "3c", 0, 0.5, 0.5], ["Ta", "1b", 0.5, 0.5, 0.5], ["Te", "4e", 0.2548, 0.2548, 0.2548]], "relaxed_in": "r²SCAN+rVV10", "starting_structure": "a calculated one from the Alexandria database"}, "values": {"filled_shells": {"Ag 4d": {"electrons_per_atom": 9.8, "centre_eV": -4.41, "lower_mark_eV": -5.1, "upper_mark_eV": -2.6}, "Ta 5d": {"electrons_per_atom": 4.0, "centre_eV": -2.5, "lower_mark_eV": null, "upper_mark_eV": -1.1}, "Te 5s": {"electrons_per_atom": 1.8, "centre_eV": -11.23, "lower_mark_eV": -11.7, "upper_mark_eV": -7.1}, "Te 5p": {"electrons_per_atom": 4.5, "centre_eV": -2.64, "lower_mark_eV": -5.0, "upper_mark_eV": -0.6}}, "shares_within_0.3_eV_of_the_valence_band_top_percent": {"Te 5p": 80, "Ag 4d": 16, "the rest": 3}, "shares_within_0.3_eV_of_the_conduction_band_bottom_percent": {"Ta 5d": 57, "Te 5p": 26, "Ag 4d": 5, "Te 5s": 2, "the rest": 10}, "shares_of_the_highest_filled_state_percent": {"Te 5p": 80, "Ag 4d": 17, "the rest": 3}, "shares_of_the_lowest_empty_state_percent": {"Ta 5d": 59, "Te 5p": 24, "Ag 4d": 5, "Te 5s": 2, "the rest": 10}}, "ground_state": {"method": "r²SCAN+rVV10", "program": "our DFT code", "energy_above_hull_meV_per_atom": 0, "magnetic_order": "none"}, "notes_on_the_results": {"notes": ["Part of Ta 5d lies far down, among the s bands, which pull its lower mark down to −6.6 eV, so that isn't given as a value."]}, "run_times": {"this_property": ["Our DFT code, r²SCAN+rVV10 single point with density of states (8 atoms, 4×4×4 k-mesh, 9×9×9 k-mesh for the density of states): 11 s on 16 vCPUs (AMD EPYC)."]}}